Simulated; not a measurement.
{"case": "In in place of Si at the interface of β-Si₃N₄ on Si(111)", "method": "The results below are calculated by density functional theory, and not measured. Each follows the name of its functional. The learned potential PET-MAD relaxed 257 starting structures. From its lowest and displacements of the best, r²SCAN in our DFT code (PAW, 500 eV, Gaussian smearing of 0.1 eV) relaxed 23 to 0.02 eV/Å on a shifted 3×3 k-mesh, and gave the listed sites' values on 6×6. The slab has a dipole correction. Its two ends are held, at the distance that PET-MAD's relaxation or else the clean cell gave, unless r²SCAN's stress across it was over 0.3 GPa and so reset that. HSE06, also in our DFT code, ran on the whole cell at r²SCAN's structures. Its value is its difference from r²SCAN on 3×3, added to r²SCAN's. Taking that on 2×2 instead moves the energies and shifts that are given by up to 0.01 eV. Band edges are the bulk crystal's in the same functional, placed in the cell by the potential at its atoms. For the lower density, only each region's lowest site, and any undistorted rival of a distorted one, were relaxed again by r²SCAN in a wider cell, with spin where they had it and values on 3×3. The meshes leave a change of under about 0.03 eV between the densities unresolved. A site has spin only where a moment is given. Nothing has spin–orbit coupling.", "check_against_measurements": "This method failed its check against measurements: at Si/SiO₂, r²SCAN missed six segregation energies from silicon's interior by 0.46 eV (root mean square), binding all five donors and acceptors 0.4 to 0.5 eV too weakly, and HSE06 did no better. Four energies that involve the oxide's interior put the dopant 2.5 to 4.6 eV too high there, and five potential steps missed measured changes in the band offset, mostly at unknown densities of dopant, by 1.06 eV, against 0.64 eV for guessing no change. No measurement tested the offsets themselves, which site is lowest, or any interface but SiO₂ on Si and on SiC.", "numerical_checks": "In 13 cases at insulators, r²SCAN single points in VASP came within 0.06 eV of our DFT code's for one segregation energy each and any shift, and a finer k-mesh moved those by up to 0.03 eV. A longer search found one lower site for that energy, of N by 0.18 eV, and a form of Se in Si that only a dense sheet can take.", "limits": "This is one ordered interface at 0 K, with one dopant atom in each cell. It has no steps, dislocations, vacancies, clusters or second phases, which can dominate a real sample, and nothing tests whether so much of the dopant would dissolve.", "interface": "Calculated figures here are r²SCAN's, unless another method is named. The slab has 32 Å of Si(111), at r²SCAN's lattice constant (a = 5.444 Å), under 14 Å of β-Si₃N₄. The β-Si₃N₄ is stretched by 1.2% in the plane. It is a (0001) film, with one cell on 2×2 of silicon's, and three more Si and two more N atoms join the two crystals. No bond dangles, and hydrogen closes both outer faces. The cell has six Si atoms that bond both to N and to the semiconductor, with which they are counted. They lie over 3.2 Å of height, and of them one has one N neighbour, two have two N neighbours and three have three N neighbours. Five N atoms each bridge two or three of them. The joint is strained, with Si–Si bonds of 2.29 to 2.52 Å and distorted angles, so a dopant can gain by easing it. Joints of 16 compositions were annealed by switching bonds under a model of springs. The learned potential PET-MAD picked and annealed eight fully bonded ones, and this was the lowest of those in r²SCAN, by 0.54 eV a cell. It is a model, and not a measured structure. It was relaxed in r²SCAN with its top free, and its outer atoms at both ends are held from then on. Two dozen coolings of 3 ps with PET-MAD, which began at 700 to 1900 K, all returned to it.", "definitions": "The segregation energy is that of the cell with In on the lowest site found at the interface, less that with it on the lowest found in one side's interior, both in place of Si. It is negative where the dopant prefers the interface, which reaches from about 4.0 Å under the boundary to 2.8 Å over it. The boundary is the height at which Si, below, meets β-Si₃N₄. The energies in sites count from that lowest site at the interface. Every cell is neutral and has one dopant, so in an interior too the dopants form a sheet. Its carriers can pass to the other side, 1 to 2 nm away, so that reference isn't a bulk crystal's at a set Fermi level. The shift, or potential step, is the rise that the dopant gives to the bands of β-Si₃N₄ against those of Si, from the electrostatic potential at each side's deep atoms. An offset is the edge of β-Si₃N₄ less that of Si. In was also tried in place of N or as an interstitial, with DFT only where the potential put that near the lowest. Sites that replace different atoms are compared at the chemical potentials that the crystals Si and Si₃N₄ set.", "warnings": ["Some of these results are doubtful; see the notes after them."], "dopant_density_in_1e14_per_cm2": 1.95, "segregation_energy_eV": {"from the interior of Si": {"r2SCAN": -0.84, "HSE06": -0.84}, "from the interior of β-Si₃N₄": {"r2SCAN": null, "HSE06": null}}, "potential_step_eV": {"r2SCAN": 0.27, "HSE06": 0.27}, "lowest_site_at_the_interface": {"relaxed_in": "r2SCAN", "place": "the first atomic layer of Si", "sort": "in place of Si", "height_over_the_boundary_A": -2.5, "neighbours": "1 N at 2.19 Å and 3 Si at 2.60 to 2.67 Å", "replaces_atom": 4}, "partition_energy_eV": {"inside β-Si₃N₄ less inside Si": {"r2SCAN": null, "HSE06": null}}, "band_offsets_eV": {"r2SCAN": {"clean": {"valence": -1.01, "conduction": 3.31}}, "HSE06": {"clean": {"valence": -1.31, "conduction": 3.44}}}, "at_a_lower_density_in_r2SCAN": {"dopant_density_in_1e14_per_cm2": 0.49, "segregation_energy_eV": {"from the interior of Si": -0.76, "from the interior of β-Si₃N₄": null}, "potential_step_eV": 0.17, "neighbours_at_the_interface": "1 N at 2.19 Å and 3 Si at 2.59 to 2.61 Å"}, "sites": [{"relaxed_in": "r2SCAN", "place": "the interior of Si", "sort": "in place of Si", "height_over_the_boundary_A": -15.3, "neighbours": "4 Si at 2.52 to 2.54 Å", "replaces_atom": 34, "counts_as_the_interface": false, "energy_eV": {"r2SCAN": 0.84, "HSE06": 0.84}, "raises_the_upper_ends_levels_against_the_lowers_by_eV": {"r2SCAN": 0.16}}, {"relaxed_in": "r2SCAN", "place": "the sixth atomic layer of Si", "sort": "in place of Si", "height_over_the_boundary_A": -9.0, "neighbours": "4 Si at 2.53 to 2.56 Å", "replaces_atom": 20, "counts_as_the_interface": false, "energy_eV": {"r2SCAN": 0.73}, "raises_the_upper_ends_levels_against_the_lowers_by_eV": {"r2SCAN": 0.17}}, {"relaxed_in": "r2SCAN", "place": "the third atomic layer of Si", "sort": "in place of Si", "height_over_the_boundary_A": -3.6, "neighbours": "4 Si at 2.53 to 2.59 Å", "replaces_atom": 8, "counts_as_the_interface": true, "energy_eV": {"r2SCAN": 0.56}, "potential_step_eV": {"r2SCAN": -0.06}}, {"relaxed_in": "r2SCAN", "place": "the third atomic layer of Si", "sort": "in place of Si", "height_over_the_boundary_A": -3.5, "neighbours": "4 Si at 2.51 to 2.62 Å", "replaces_atom": 5, "counts_as_the_interface": true, "energy_eV": {"r2SCAN": 0.29}, "potential_step_eV": {"r2SCAN": 0.0}}, {"relaxed_in": "r2SCAN", "place": "the second atomic layer of Si", "sort": "in place of Si", "height_over_the_boundary_A": -2.7, "neighbours": "4 Si at 2.50 to 2.60 Å", "replaces_atom": 2, "counts_as_the_interface": true, "energy_eV": {"r2SCAN": 0.75}, "potential_step_eV": {"r2SCAN": 0.09}}, {"relaxed_in": "r2SCAN", "place": "the first atomic layer of Si", "sort": "in place of Si", "height_over_the_boundary_A": -2.5, "neighbours": "1 N at 2.19 Å and 3 Si at 2.60 to 2.67 Å", "replaces_atom": 4, "counts_as_the_interface": true, "energy_eV": {"r2SCAN": 0.0, "HSE06": 0.0}, "potential_step_eV": {"r2SCAN": 0.27, "HSE06": 0.27}}, {"relaxed_in": "r2SCAN", "place": "the interior of β-Si₃N₄", "sort": "in place of Si", "height_over_the_boundary_A": 6.4, "neighbours": "4 N at 2.03 to 2.05 Å", "replaces_atom": 116, "moment_muB": {"r2SCAN": 0.3}, "counts_as_the_interface": false, "energy_eV": {"r2SCAN": 4.84}, "raises_the_upper_ends_levels_against_the_lowers_by_eV": {"r2SCAN": 1.11}}], "change_in_an_electrons_potential_energy": {"about": "In r²SCAN, with the dopant on that lowest site: the median over the other atoms in slices of 4 Å, against the deep atoms of Si.", "height_over_the_boundary_A": [-31, -26, -22, -18, -14, -9, -6, -2, 2, 6, 10, 13], "eV": [0.0, 0.0, 0.0, 0.0, 0.0, -0.01, -0.02, 0.12, 0.26, 0.27, 0.27, 0.28]}, "why_null": ["For r²SCAN's segregation energy from β-Si₃N₄, HSE06's segregation energy from β-Si₃N₄, r²SCAN's partition energy, HSE06's partition energy and the lower density's energy from β-Si₃N₄: inside β-Si₃N₄ the dopant trades charge with Si, so that its energy there is largely that of charging the slab, and depends on its depth."], "structures": {"about": "Cartesian positions in Å, both relaxed in r²SCAN. The doped one has the lowest site at the interface, and began from PET-MAD's relaxed structure. Atoms count from 1.", "cell": [[7.6995, 0.0, 0.0], [-3.8497, 6.668, 0.0], [0.0, 0.0, 61.1867]], "boundary_z": 39.87, "held_atoms": [73, 74, 75, 76, 77, 78, 79, 80, 81, 82, 83, 84, 141, 142, 143, 144, 145, 146, 147, 148, 149, 150, 151, 152, 153, 154, 155, 156, 157, 158, 159, 160], "clean": ["Si 3.750 6.502 36.898", "Si 1.834 3.256 37.128", "Si -1.884 3.463 36.876", "Si 4.065 0.422 37.295", "Si 0.085 4.709 36.473", "Si 3.756 4.308 36.188", "Si 5.876 1.226 36.055", "Si 1.916 1.044 36.370", "Si 0.034 4.540 34.046", "Si 3.810 4.381 33.852", "Si 5.803 1.128 33.760", "Si 1.950 1.069 33.980", "Si 3.827 2.180 33.062", "Si 1.927 5.553 33.076", "Si -1.929 5.529 33.172", "Si 0.065 2.290 33.196", "Si 3.839 2.201 30.722", "Si 1.928 5.550 30.732", "Si -1.918 5.542 30.802", "Si 0.041 2.255 30.815", "Si 0.018 0.019 30.022", "Si 1.936 3.336 29.940", "Si -1.910 3.323 30.006", "Si -0.007 6.646 29.961", "Si 0.014 0.008 27.652", "Si 1.931 3.332 27.596", "Si -1.912 3.328 27.642", "Si -0.001 6.655 27.609", "Si 0.001 4.437 26.823", "Si 3.866 4.452 26.853", "Si 5.783 1.106 26.852", "Si 1.930 1.107 26.827", "Si 0.003 4.440 24.470", "Si 3.862 4.448 24.491", "Si 5.783 1.108 24.491", "Si 1.929 1.107 24.473", "Si 3.858 2.223 23.704", "Si 1.933 5.554 23.701", "Si -1.920 5.554 23.686", "Si 0.004 2.217 23.690", "Si 3.857 2.222 21.344", "Si 1.932 5.554 21.342", "Si -1.921 5.554 21.332", "Si 0.004 2.219 21.334", "Si -3.846 6.665 20.548", "Si 1.930 3.332 20.555", "Si -1.921 3.331 20.549", "Si 3.856 -0.001 20.555", "Si -3.847 6.666 18.192", "Si 1.929 3.332 18.197", "Si -1.921 3.332 18.193", "Si 3.855 -0.001 18.197", "Si 0.004 4.444 17.411", "Si 3.853 4.443 17.407", "Si 5.778 1.110 17.407", "Si 1.929 1.110 17.410", "Si 0.003 4.444 15.053", "Si 3.852 4.444 15.051", "Si 5.777 1.110 15.050", "Si 1.928 1.110 15.052", "Si 3.852 2.222 14.265", "Si 1.927 5.556 14.265", "Si -1.923 5.556 14.266", "Si 0.002 2.222 14.266", "Si 3.851 2.222 11.908", "Si 1.926 5.556 11.908", "Si -1.924 5.556 11.909", "Si 0.001 2.222 11.909", "Si -3.849 6.668 11.123", "Si 1.925 3.334 11.122", "Si -1.924 3.334 11.123", "Si 0.001 6.668 11.123", "Si 0.000 0.000 8.771", "Si 1.925 3.334 8.771", "Si -1.925 3.334 8.771", "Si 3.850 0.000 8.771", "Si 0.000 4.445 7.985", "Si 3.850 4.445 7.985", "Si 5.775 1.111 7.985", "Si 1.925 1.111 7.985", "H 0.000 4.445 6.500", "H 3.850 4.445 6.500", "H 5.775 1.111 6.500", "H 1.925 1.111 6.500", "N -0.601 5.926 40.351", "Si 1.660 0.026 40.510", "Si -0.329 4.212 40.524", "Si 4.643 0.295 40.396", "N 1.841 1.785 40.520", "N -1.924 3.444 40.427", "N 2.351 6.130 40.413", "N 3.290 3.790 41.828", "Si 4.868 3.040 41.846", "Si 3.110 5.524 41.881", "Si 1.897 2.754 41.949", "N 4.636 1.298 41.854", "N -2.985 6.196 41.982", "N 0.486 3.797 42.011", "N -0.580 5.993 43.371", "Si 1.681 0.035 43.406", "Si -0.401 4.257 43.404", "Si 4.672 0.362 43.332", "N 1.861 1.775 43.391", "N -1.989 3.513 43.326", "N 2.256 6.024 43.329", "N 3.257 3.786 44.790", "Si 4.857 3.077 44.784", "Si 3.063 5.522 44.795", "Si 1.855 2.746 44.830", "N 4.685 1.336 44.786", "N -3.041 6.238 44.834", "N 0.427 3.757 44.846", "N -0.599 6.004 46.270", "Si 1.652 0.035 46.279", "Si -0.407 4.268 46.277", "Si 4.655 0.375 46.244", "N 1.832 1.775 46.274", "N -2.002 3.548 46.244", "N 2.226 6.023 46.242", "N 3.245 3.786 47.701", "Si 4.844 3.085 47.691", "Si 3.049 5.521 47.696", "Si 1.842 2.749 47.714", "N 4.672 1.344 47.695", "N -3.055 6.238 47.717", "N 0.419 3.768 47.722", "N -0.608 6.008 49.181", "Si 1.641 0.042 49.166", "Si -0.417 4.271 49.164", "Si 4.650 0.377 49.149", "N 1.816 1.782 49.157", "N -2.011 3.550 49.142", "N 2.221 6.024 49.141", "N 3.239 3.787 50.614", "Si 4.837 3.082 50.588", "Si 3.050 5.524 50.590", "Si 1.830 2.755 50.600", "N 4.668 1.338 50.598", "N -3.054 6.247 50.609", "N 0.404 3.774 50.611", "N -0.613 6.010 52.189", "Si 1.636 0.048 52.069", "Si -0.424 4.271 52.068", "Si 4.649 0.376 52.059", "N 1.835 1.779 52.029", "N -2.022 3.577 52.020", "N 2.199 6.006 52.019", "N 3.236 3.788 53.620", "Si 4.842 3.139 53.479", "Si 2.994 5.503 53.480", "Si 1.870 2.722 53.487", "N 4.684 1.425 53.425", "N -3.141 6.222 53.433", "N 0.465 3.716 53.435", "H 5.633 3.572 54.653", "H 2.220 5.972 54.652", "H 1.851 1.821 54.662", "H 4.389 0.978 54.283", "H -2.613 6.195 54.294", "H 0.223 4.189 54.295", "Si 3.565 6.655 39.203", "Si 0.991 2.719 39.279", "Si 5.759 2.483 38.946", "N -0.389 1.714 38.982", "N 4.589 1.159 38.896"], "doped": ["Si 3.578 6.387 36.869", "Si 1.719 3.125 37.009", "Si -2.036 3.329 36.807", "In 3.838 0.210 37.268", "Si -0.060 4.428 36.207", "Si 3.623 4.211 36.073", "Si 5.843 1.152 35.913", "Si 1.609 0.968 36.158", "Si -0.092 4.388 33.825", "Si 3.695 4.286 33.728", "Si 5.694 1.021 33.628", "Si 1.789 0.969 33.800", "Si 3.706 2.079 32.939", "Si 1.815 5.446 32.923", "Si -2.053 5.422 33.002", "Si -0.066 2.169 32.948", "Si 3.733 2.108 30.585", "Si 1.825 5.457 30.574", "Si -2.030 5.448 30.631", "Si -0.076 2.151 30.592", "Si -0.089 -0.085 29.828", "Si 1.838 3.244 29.774", "Si -2.028 3.232 29.825", "Si -0.111 6.556 29.806", "Si -0.080 -0.081 27.465", "Si 1.845 3.251 27.427", "Si -2.013 3.247 27.463", "Si -0.092 6.575 27.450", "Si -0.089 4.357 26.661", "Si 3.773 4.369 26.664", "Si 5.689 1.025 26.678", "Si 1.841 1.026 26.658", "Si -0.075 4.371 24.305", "Si 3.782 4.377 24.307", "Si 5.703 1.038 24.317", "Si 1.853 1.037 24.303", "Si 3.781 2.153 23.526", "Si 1.854 5.486 23.526", "Si -1.994 5.487 23.514", "Si -0.073 2.150 23.522", "Si 3.793 2.164 21.168", "Si 1.867 5.498 21.168", "Si -1.982 5.498 21.159", "Si -0.059 2.163 21.165", "Si -3.908 6.611 20.378", "Si 1.868 3.277 20.382", "Si -1.982 3.277 20.377", "Si 3.794 -0.056 20.379", "Si -3.895 6.623 18.021", "Si 1.881 3.289 18.024", "Si -1.969 3.289 18.020", "Si 3.806 -0.044 18.021", "Si -0.043 4.402 17.236", "Si 3.806 4.402 17.236", "Si 5.732 1.068 17.234", "Si 1.882 1.069 17.236", "Si -0.031 4.415 14.879", "Si 3.819 4.414 14.878", "Si 5.744 1.081 14.877", "Si 1.894 1.081 14.879", "Si 3.820 2.194 14.092", "Si 1.895 5.528 14.092", "Si -1.954 5.528 14.093", "Si -0.029 2.194 14.092", "Si 3.832 2.206 11.736", "Si 1.907 5.540 11.736", "Si -1.942 5.540 11.736", "Si -0.017 2.206 11.736", "Si -3.866 6.653 10.950", "Si 1.909 3.319 10.950", "Si -1.941 3.319 10.950", "Si -0.016 6.653 10.950", "Si 0.000 0.000 8.598", "Si 1.925 3.334 8.598", "Si -1.925 3.334 8.598", "Si 3.850 0.000 8.598", "Si 0.000 4.445 7.812", "Si 3.850 4.445 7.812", "Si 5.775 1.111 7.812", "Si 1.925 1.111 7.812", "H 0.000 4.445 6.327", "H 3.850 4.445 6.327", "H 5.775 1.111 6.327", "H 1.925 1.111 6.327", "N -0.593 5.965 40.341", "Si 1.654 0.047 40.491", "Si -0.311 4.253 40.520", "Si 4.645 0.361 40.437", "N 1.804 1.809 40.500", "N -1.896 3.492 40.433", "N 2.343 6.158 40.427", "N 3.300 3.808 41.815", "Si 4.884 3.072 41.850", "Si 3.113 5.543 41.881", "Si 1.902 2.776 41.933", "N 4.649 1.334 41.902", "N -2.979 6.215 41.969", "N 0.504 3.834 42.002", "N -0.569 6.016 43.370", "Si 1.689 0.054 43.397", "Si -0.386 4.282 43.402", "Si 4.686 0.384 43.354", "N 1.864 1.796 43.377", "N -1.975 3.541 43.331", "N 2.266 6.040 43.335", "N 3.270 3.799 44.787", "Si 4.870 3.094 44.787", "Si 3.075 5.535 44.796", "Si 1.865 2.761 44.823", "N 4.699 1.354 44.803", "N -3.029 6.253 44.827", "N 0.440 3.774 44.843", "N -0.588 6.016 46.270", "Si 1.662 0.047 46.275", "Si -0.395 4.281 46.277", "Si 4.667 0.387 46.252", "N 1.841 1.787 46.268", "N -1.991 3.563 46.248", "N 2.237 6.033 46.244", "N 3.253 3.794 47.700", "Si 4.853 3.094 47.693", "Si 3.058 5.528 47.696", "Si 1.850 2.756 47.712", "N 4.681 1.353 47.701", "N -3.046 6.247 47.713", "N 0.428 3.776 47.722", "N -0.602 6.013 49.182", "Si 1.647 0.047 49.164", "Si -0.411 4.276 49.165", "Si 4.656 0.381 49.151", "N 1.822 1.787 49.154", "N -2.005 3.556 49.145", "N 2.227 6.029 49.140", "N 3.241 3.789 50.614", "Si 4.840 3.084 50.588", "Si 3.052 5.526 50.590", "Si 1.833 2.757 50.600", "N 4.671 1.341 50.599", "N -3.052 6.250 50.607", "N 0.407 3.776 50.612", "N -0.613 6.010 52.189", "Si 1.636 0.048 52.069", "Si -0.424 4.271 52.068", "Si 4.649 0.376 52.059", "N 1.835 1.779 52.029", "N -2.022 3.577 52.020", "N 2.199 6.006 52.019", "N 3.236 3.788 53.620", "Si 4.842 3.139 53.479", "Si 2.994 5.503 53.480", "Si 1.870 2.722 53.487", "N 4.684 1.425 53.425", "N -3.141 6.222 53.433", "N 0.465 3.716 53.435", "H 5.633 3.572 54.653", "H 2.220 5.972 54.652", "H 1.851 1.821 54.662", "H 4.389 0.978 54.283", "H -2.613 6.195 54.295", "H 0.223 4.189 54.295", "Si 3.524 6.676 39.193", "Si 0.963 2.722 39.240", "Si 5.725 2.508 38.971", "N -0.419 1.726 38.926", "N 4.545 1.294 39.039"]}, "notes_on_the_results": {"warnings": ["The doped cell has a partly filled band. So its step includes the band bending in Si by any carriers that balance the dopant's charge, and isn't a change in the band offset.", "In r²SCAN a site about halfway to the interior of Si differs from the like site there by −0.11 eV, so that reference depends on its depth or its neighbours."]}, "run_times": ["r²SCAN relaxation in our DFT code, 30 runs (165 to 166 atoms): 102 to 2,536 s each on 16 vCPUs (AMD EPYC).", "search of the dopant's sites with the learned potential PET-MAD (165 atoms): 556 s on 16 vCPUs (Intel Xeon).", "r²SCAN single point in our DFT code, 20 runs (2 to 165 atoms): 4 to 282 s each on 16 vCPUs (AMD EPYC).", "r²SCAN single point in our DFT code (165 atoms): 658 s on 32 vCPUs (AMD EPYC).", "HSE06 single point in our DFT code, 4 runs (165 atoms): 73 to 178 s each on 16 vCPUs (AMD EPYC).", "HSE06 single point in our DFT code, 2 runs (165 atoms): 124 to 136 s each on 32 vCPUs (AMD EPYC).", "r²SCAN relaxation in our DFT code, 3 runs (660 atoms): 314 to 719 s each on 60 vCPUs (AMD EPYC).", "r²SCAN single point in our DFT code, 3 runs (660 atoms): 278 to 623 s each on 60 vCPUs (AMD EPYC).", "r²SCAN band edges of a bulk crystal in our DFT code, 4 runs (2 to 14 atoms): 4 to 10 s each on 16 vCPUs (AMD EPYC).", "HSE06 band edges of a bulk crystal in our DFT code, 2 runs (2 to 14 atoms): 6 to 14 s each on 16 vCPUs (AMD EPYC)."]}